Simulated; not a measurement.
{"material": "amorphous Nb₀.₇Mg₀.₃O₂.₀₅ on monolayer MoS₂", "family": "amorphous insulators on monolayer channels", "design": {"channel": "MoS2", "host": "Nb", "guest": "Mg", "share": 0.3, "nitrogen": 0}, "what": "one periodic stack of amorphous Nb₀.₇Mg₀.₃O₂.₀₅ and monolayer MoS₂, with two interfaces", "formula": "Mg11Mo12Nb26H8O80S24", "method": "A stack is periodic, with one perfect trigonal prismatic sheet of 12 formula units between the two faces of a film of the insulator. The film was melted and quenched alone by the learned potential PET-MAD, with every mass set to 25 u, and four hydrogens on each face, which extra anions balance (two H₂O in an oxide). Restraints kept it within 21 Å, the anions apart, and each hydrogen on an anion near its face. That potential, with D3's dispersion, laid the sheet on the film and set the stack's height. Then r²SCAN+rVV10 relaxed its atoms for up to about eight steps at Γ, and r²SCAN at one other k-point lined up the sheet and the film's middle by the potentials at their atoms. The insulator's edges are medians over 6 cells of the glass alone, which PET-MAD quenched and r²SCAN relaxed. They are from PBE0 with 1/ε∞ of exact exchange, in one snapshot of PET-MAD's zero-point and 300 K vibrations. The sheet is cut from the 2H crystal, as r²SCAN+rVV10 relaxes that. Its edges are the free sheet's in HSE06, each moved as spin–orbit coupling moves r²SCAN's. The code is our DFT code, but for the crystal, the spin–orbit shifts and the glass's ε∞, which are VASP's.", "check_against_measurements": {"summary": "This method failed its check, against 20 barriers for holes by photoemission on MoS₂ and WS₂ of one or more layers. A change of insulator was 1.31 eV off (root mean square), where 0.5 was allowed and predicting no change gives 1.28. The values were 1.0 eV off, and the worst, one each of TiO₂ and ZnO, 2.5 eV. Three changes of channel on silica were 0.95 eV off, against 0.57. Six conduction edges by internal photoemission were from 0.4 eV too low to 1.4 eV too high. These figures are from before hydrogen was tethered to the anions in the melt. The channel's gap, which the barrier for electrons subtracts, is unchecked, as are the density, the permittivity and the bonds.", "properties": {}}, "caveats": ["The barriers rest on the dipoles of the film's faces, which the potential and the assumed amount of hydrogen set, and the standard errors leave that out. The potential feels no long-range field, and nothing keeps a film unpolarised. So a stack's barriers are for the film's middle, between faces whose own can differ by 2 eV. An insulator that is grown on a sheet may meet it quite differently, and its screening of the sheet's gap isn't included.", "A stack has a gap if r²SCAN gives it over 0.3 eV at its one k-point. The others are averaged in, and the mean is unsound if they are the majority.", "By our own rule, a cell is partly crystallised if its cations' strongest Bragg peak is over half a perfect crystal's. Glassy ones have 0.15 to 0.4 of it, and some lie between.", "The hybrid's gaps of these glasses can miss those of real films by about 2 eV either way. Silica's is 9.9 eV against a measured 8.9 (Afanas'ev and Stesmans, 2000).", "The quick quench leaves defects in some films, such as molecules of water, or silicon with under four anions."], "this_stack": {"electron_barrier_ev": 1.26, "hole_barrier_ev": 2.197, "r2scan_gap_at_one_k_point_ev": 2.129}, "mean_of_all_stacks": {"electron_barrier_ev": 1.201, "hole_barrier_ev": 2.256, "percent_with_a_gap": 100.0}, "partly_crystallised": false, "strongest_bragg_peak_of_the_cations": 0.246, "closest_pair_across_without_hydrogen": {"atoms": "S–O", "angstrom": 2.88}, "hydrogens_on_no_anion": 0, "oxygens_with_two_or_more_hydrogens": 1, "quench_ps": 14.7, "structure_from_learned_potential": {"lattice_angstrom": [[11.0, 0.0, 0.0], [-5.5, 9.526, 0.0], [0.0, 0.0, 25.786]], "sites_fractional": [["Mo", 0.171, 0.6706, 0.0569], ["S", 0.8392, 0.338, 0.9961], ["S", 0.8382, 0.3369, 0.1166], ["Mo", 0.3382, 0.0033, 0.0566], ["S", 0.0052, 0.6702, 0.9964], ["S", 0.0047, 0.6708, 0.1171], ["Mo", 0.1709, 0.1689, 0.0566], ["S", 0.8385, 0.8353, 0.9959], ["S", 0.8387, 0.8377, 0.1166], ["Mo", 0.3386, 0.5047, 0.057], ["S", 0.0059, 0.1704, 0.996], ["S", 0.0042, 0.1691, 0.1166], ["Mo", 0.5054, 0.8371, 0.0561], ["S", 0.1718, 0.5053, 0.997], ["S", 0.1712, 0.504, 0.1171], ["Mo", 0.507, 0.3373, 0.057], ["S", 0.1717, 0.0031, 0.9963], ["S", 0.1712, 0.003, 0.1169], ["Mo", 0.6725, 0.6702, 0.0567], ["S", 0.3396, 0.3371, 0.9972], ["S", 0.3381, 0.3368, 0.1165], ["Mo", 0.8396, 0.0029, 0.0556], ["S", 0.5053, 0.6696, 0.9964], ["S", 0.5063, 0.6717, 0.1169], ["Mo", 0.6724, 0.1706, 0.0559], ["S", 0.3374, 0.8364, 0.9963], ["S", 0.3381, 0.8371, 0.1166], ["Mo", 0.8388, 0.5043, 0.0567], ["S", 0.5047, 0.1703, 0.9962], ["S", 0.506, 0.1697, 0.117], ["Mo", 0.0046, 0.8363, 0.0565], ["S", 0.6724, 0.5038, 0.9965], ["S", 0.6731, 0.5048, 0.1172], ["Mo", 0.0051, 0.3367, 0.0565], ["S", 0.6725, 0.0037, 0.9954], ["S", 0.6754, 0.0051, 0.115], ["Mg", 0.3882, 0.6076, 0.5936], ["O", 0.9331, 0.3974, 0.5057], ["O", 0.5123, 0.5594, 0.3225], ["Nb", 0.8023, 0.4607, 0.3522], ["Nb", 0.9256, 0.5586, 0.695], ["O", 0.0438, 0.2885, 0.4071], ["O", 0.0444, 0.648, 0.5198], ["O", 0.3152, 0.9687, 0.3983], ["O", 0.5248, 0.0588, 0.4578], ["O", 0.237, 0.5376, 0.744], ["O", 0.6447, 0.0339, 0.3644], ["Nb", 0.6987, 0.2172, 0.6074], ["O", 0.759, 0.8452, 0.374], ["O", 0.2049, 0.6053, 0.5833], ["O", 0.0704, 0.3068, 0.7955], ["Mg", 0.3556, 0.1123, 0.4538], ["O", 0.8633, 0.1875, 0.7292], ["O", 0.6218, 0.0766, 0.7774], ["O", 0.4464, 0.7678, 0.8093], ["O", 0.4162, 0.888, 0.3159], ["O", 0.264, 0.4, 0.6045], ["Nb", 0.3154, 0.0651, 0.5819], ["O", 0.5628, 0.796, 0.5856], ["O", 0.6868, 0.0871, 0.5426], ["Nb", 0.6949, 0.2008, 0.4838], ["Nb", 0.4302, 0.6674, 0.7449], ["O", 0.7603, 0.5854, 0.4826], ["O", 0.1727, 0.3576, 0.8967], ["O", 0.6237, 0.835, 0.2782], ["O", 0.0775, 0.1687, 0.5239], ["O", 0.437, 0.5139, 0.5229], ["Mg", 0.0516, 0.974, 0.5038], ["O", 0.1817, 0.1258, 0.4349], ["Mg", 0.2422, 0.7819, 0.5382], ["O", 0.1191, 0.2711, 0.6907], ["Mg", 0.0044, 0.2716, 0.4813], ["O", 0.5094, 0.5632, 0.7559], ["Nb", 0.4629, 0.2438, 0.8189], ["Nb", 0.4437, 0.2308, 0.282], ["O", 0.0644, 0.7275, 0.7142], ["Mg", 0.1445, 0.0132, 0.778], ["Nb", 0.6353, 0.8637, 0.6503], ["Nb", 0.0558, 0.3752, 0.7263], ["O", 0.9433, 0.8336, 0.5619], ["Nb", 0.3725, 0.5852, 0.4638], ["O", 0.7198, 0.8483, 0.4831], ["O", 0.7298, 0.3251, 0.667], ["O", 0.2509, 0.9775, 0.5146], ["O", 0.5956, 0.3333, 0.7659], ["O", 0.6696, 0.5799, 0.5805], ["Nb", 0.6764, 0.7258, 0.3145], ["O", 0.3903, 0.3458, 0.8524], ["O", 0.0062, 0.1171, 0.3418], ["Nb", 0.5054, 0.441, 0.3865], ["O", 0.2916, 0.0841, 0.2633], ["O", 0.8671, 0.5352, 0.2923], ["O", 0.3763, 0.8558, 0.728], ["Nb", 0.828, 0.7089, 0.6092], ["O", 0.9532, 0.9844, 0.755], ["O", 0.5333, 0.9479, 0.2108], ["O", 0.7526, 0.362, 0.4381], ["O", 0.3887, 0.7374, 0.5067], ["O", 0.2588, 0.8824, 0.6072], ["O", 0.3879, 0.7336, 0.4099], ["O", 0.4886, 0.3261, 0.4416], ["Nb", 0.7712, 0.7559, 0.4384], ["O", 0.9579, 0.8399, 0.4479], ["O", 0.1027, 0.0813, 0.8473], ["O", 0.2689, 0.228, 0.7672], ["O", 0.4896, 0.3655, 0.2294], ["O", 0.6736, 0.3117, 0.5417], ["O", 0.7996, 0.0134, 0.8377], ["O", 0.3377, 0.0319, 0.8056], ["O", 0.5579, 0.2215, 0.8689], ["Nb", 0.4457, 0.9373, 0.7919], ["O", 0.0407, 0.4775, 0.666], ["Nb", 0.9022, 0.5434, 0.4676], ["O", 0.649, 0.862, 0.7317], ["O", 0.3839, 0.251, 0.5365], ["O", 0.9327, 0.596, 0.6141], ["Nb", 0.442, 0.9152, 0.3893], ["O", 0.9119, 0.4397, 0.7515], ["Nb", 0.8605, 0.1575, 0.3686], ["O", 0.812, 0.1438, 0.4458], ["Nb", 0.256, 0.3221, 0.5432], ["O", 0.5752, 0.161, 0.2732], ["O", 0.4868, 0.966, 0.8775], ["O", 0.4926, 0.1397, 0.6096], ["Mg", 0.5916, 0.4684, 0.7156], ["O", 0.3144, 0.4283, 0.4049], ["O", 0.3427, 0.2743, 0.341], ["Mg", 0.578, 0.4365, 0.5203], ["O", 0.5449, 0.6054, 0.4339], ["O", 0.8589, 0.3158, 0.3492], ["Nb", 0.2549, 0.2078, 0.6884], ["O", 0.4559, 0.6899, 0.6695], ["Nb", 0.1889, 0.2677, 0.8361], ["O", 0.1999, 0.4349, 0.4941], ["O", 0.7944, 0.8477, 0.6458], ["O", 0.8987, 0.3084, 0.595], ["O", 0.7229, 0.5886, 0.3784], ["O", 0.5969, 0.3478, 0.3429], ["O", 0.6685, 0.0468, 0.6462], ["Nb", 0.8113, 0.0166, 0.7639], ["O", 0.8061, 0.1069, 0.2873], ["Mg", 0.2389, 0.8651, 0.6826], ["O", 0.2249, 0.0274, 0.7058], ["Nb", 0.1724, 0.2287, 0.3825], ["O", 0.4317, 0.3369, 0.6753], ["Mg", 0.5933, 0.8891, 0.5198], ["O", 0.9654, 0.5867, 0.4008], ["Nb", 0.5884, 0.9987, 0.2812], ["Mg", 0.7231, 0.2602, 0.7408], ["O", 0.205, 0.1261, 0.615], ["O", 0.8031, 0.7212, 0.2678], ["Nb", 0.0159, 0.5016, 0.5766], ["O", 0.7776, 0.6015, 0.687], ["H", 0.5287, 0.8623, 0.1994], ["H", 0.8406, 0.6558, 0.2702], ["H", 0.8556, 0.0635, 0.2725], ["H", 0.4382, 0.3567, 0.1979], ["H", 0.5576, 0.9434, 0.888], ["H", 0.8764, 0.014, 0.8565], ["H", 0.5261, 0.0702, 0.8831], ["H", 0.2426, 0.403, 0.9232]]}, "structure_after_r2scan": {"lattice_angstrom": [[11.0, 0.0, 0.0], [-5.5, 9.526, 0.0], [0.0, 0.0, 25.786]], "sites_fractional": [["Mo", 0.1731, 0.6715, 0.0568], ["S", 0.8404, 0.3378, 0.9957], ["S", 0.8398, 0.337, 0.117], ["Mo", 0.3402, 0.0044, 0.0566], ["S", 0.0067, 0.6709, 0.996], ["S", 0.0063, 0.6711, 0.1173], ["Mo", 0.1732, 0.1704, 0.0563], ["S", 0.8402, 0.8364, 0.9955], ["S", 0.8403, 0.8378, 0.1168], ["Mo", 0.3406, 0.5048, 0.0569], ["S", 0.0071, 0.1705, 0.9956], ["S", 0.0062, 0.1697, 0.1169], ["Mo", 0.5067, 0.8378, 0.0563], ["S", 0.1735, 0.5052, 0.9969], ["S", 0.1729, 0.5041, 0.1173], ["Mo", 0.5075, 0.3374, 0.0567], ["S", 0.1737, 0.0042, 0.9957], ["S", 0.1733, 0.0041, 0.117], ["Mo", 0.6737, 0.6707, 0.0565], ["S", 0.341, 0.3379, 0.9963], ["S", 0.3397, 0.337, 0.1168], ["Mo", 0.8409, 0.0039, 0.0556], ["S", 0.5067, 0.6707, 0.996], ["S", 0.5076, 0.672, 0.1173], ["Mo", 0.6737, 0.1711, 0.0561], ["S", 0.3394, 0.8375, 0.996], ["S", 0.3397, 0.8377, 0.1169], ["Mo", 0.8403, 0.5042, 0.0565], ["S", 0.5064, 0.1707, 0.9959], ["S", 0.5075, 0.1704, 0.1173], ["Mo", 0.0069, 0.8375, 0.0564], ["S", 0.6735, 0.5038, 0.9959], ["S", 0.6741, 0.5045, 0.1172], ["Mo", 0.0062, 0.3366, 0.0566], ["S", 0.6734, 0.004, 0.9953], ["S", 0.6762, 0.0053, 0.1156], ["Mg", 0.39, 0.6075, 0.5945], ["O", 0.9388, 0.4153, 0.5034], ["O", 0.5079, 0.5523, 0.3253], ["Nb", 0.8022, 0.4569, 0.3529], ["Nb", 0.9267, 0.5577, 0.693], ["O", 0.0413, 0.2811, 0.4081], ["O", 0.0517, 0.6608, 0.5201], ["O", 0.296, 0.9357, 0.4048], ["O", 0.5236, 0.0673, 0.4523], ["O", 0.2384, 0.5443, 0.7412], ["O", 0.6436, 0.0226, 0.3657], ["Nb", 0.7006, 0.2192, 0.6051], ["O", 0.7619, 0.8374, 0.3759], ["O", 0.2111, 0.6133, 0.5819], ["O", 0.0816, 0.3154, 0.7932], ["Mg", 0.349, 0.101, 0.4519], ["O", 0.8659, 0.1892, 0.7294], ["O", 0.6242, 0.0795, 0.7772], ["O", 0.4472, 0.77, 0.8096], ["O", 0.4126, 0.8938, 0.3177], ["O", 0.2554, 0.4008, 0.6048], ["Nb", 0.3166, 0.0703, 0.5828], ["O", 0.5643, 0.797, 0.5848], ["O", 0.681, 0.0897, 0.5401], ["Nb", 0.6903, 0.2088, 0.4809], ["Nb", 0.4319, 0.6726, 0.7443], ["O", 0.7492, 0.5758, 0.4848], ["O", 0.1668, 0.3544, 0.896], ["O", 0.6179, 0.8292, 0.2829], ["O", 0.0763, 0.1677, 0.5221], ["O", 0.4333, 0.5124, 0.5243], ["Mg", 0.0497, 0.9641, 0.5014], ["O", 0.1708, 0.1083, 0.4339], ["Mg", 0.2504, 0.7897, 0.5379], ["O", 0.1173, 0.2696, 0.6901], ["Mg", 0.0004, 0.2756, 0.4822], ["O", 0.5095, 0.5664, 0.7546], ["Nb", 0.4657, 0.2467, 0.8173], ["Nb", 0.4456, 0.2298, 0.2829], ["O", 0.0668, 0.7269, 0.7114], ["Mg", 0.1467, 0.018, 0.7786], ["Nb", 0.637, 0.8666, 0.6495], ["Nb", 0.0583, 0.3781, 0.7257], ["O", 0.9402, 0.8327, 0.5612], ["Nb", 0.3702, 0.5821, 0.4643], ["O", 0.7369, 0.8552, 0.484], ["O", 0.7359, 0.328, 0.6652], ["O", 0.2524, 0.981, 0.5155], ["O", 0.5964, 0.3346, 0.7636], ["O", 0.6645, 0.5824, 0.5827], ["Nb", 0.6724, 0.7184, 0.3162], ["O", 0.3968, 0.3521, 0.8508], ["O", 0.003, 0.1108, 0.3425], ["Nb", 0.5038, 0.433, 0.3885], ["O", 0.2953, 0.0796, 0.2664], ["O", 0.8574, 0.524, 0.2914], ["O", 0.3807, 0.8605, 0.7285], ["Nb", 0.827, 0.7097, 0.6093], ["O", 0.9558, 0.987, 0.7548], ["O", 0.5299, 0.9378, 0.2134], ["O", 0.7562, 0.3715, 0.4381], ["O", 0.3966, 0.7445, 0.5035], ["O", 0.2628, 0.8873, 0.6074], ["O", 0.3845, 0.7187, 0.4066], ["O", 0.4824, 0.3154, 0.4429], ["Nb", 0.7667, 0.7456, 0.4399], ["O", 0.9534, 0.7977, 0.4509], ["O", 0.1085, 0.0903, 0.8479], ["O", 0.2718, 0.2314, 0.7667], ["O", 0.482, 0.3634, 0.2307], ["O", 0.6722, 0.3146, 0.5412], ["O", 0.8066, 0.0182, 0.8369], ["O", 0.3398, 0.034, 0.8056], ["O", 0.5642, 0.2287, 0.8668], ["Nb", 0.4494, 0.9408, 0.7929], ["O", 0.041, 0.4777, 0.6631], ["Nb", 0.9102, 0.5647, 0.4669], ["O", 0.6495, 0.8648, 0.7308], ["O", 0.3842, 0.2547, 0.539], ["O", 0.9312, 0.597, 0.6122], ["Nb", 0.435, 0.903, 0.3906], ["O", 0.9146, 0.4409, 0.75], ["Nb", 0.8558, 0.1509, 0.3694], ["O", 0.8088, 0.1476, 0.4465], ["Nb", 0.2512, 0.3198, 0.5446], ["O", 0.5798, 0.1624, 0.2734], ["O", 0.4983, 0.9745, 0.8778], ["O", 0.4945, 0.1442, 0.6104], ["Mg", 0.5912, 0.4713, 0.7146], ["O", 0.3132, 0.419, 0.4083], ["O", 0.3412, 0.2674, 0.3432], ["Mg", 0.5751, 0.4351, 0.5239], ["O", 0.5466, 0.6033, 0.4361], ["O", 0.8547, 0.3083, 0.3505], ["Nb", 0.2557, 0.2107, 0.689], ["O", 0.4572, 0.6942, 0.6686], ["Nb", 0.1963, 0.2773, 0.838], ["O", 0.1967, 0.4375, 0.4955], ["O", 0.7954, 0.8493, 0.6464], ["O", 0.9003, 0.3123, 0.59], ["O", 0.7192, 0.5809, 0.3797], ["O", 0.5937, 0.3403, 0.3452], ["O", 0.6741, 0.051, 0.6442], ["Nb", 0.8132, 0.0178, 0.7632], ["O", 0.805, 0.1049, 0.2876], ["Mg", 0.2434, 0.8691, 0.6828], ["O", 0.2269, 0.03, 0.7055], ["Nb", 0.1684, 0.2205, 0.3831], ["O", 0.4312, 0.341, 0.6739], ["Mg", 0.6047, 0.893, 0.5195], ["O", 0.967, 0.5846, 0.3985], ["Nb", 0.587, 0.9975, 0.2826], ["Mg", 0.7249, 0.2618, 0.7394], ["O", 0.2033, 0.1298, 0.6146], ["O", 0.7968, 0.7144, 0.2684], ["Nb", 0.0215, 0.5091, 0.5752], ["O", 0.779, 0.6015, 0.6863], ["H", 0.5187, 0.8487, 0.2026], ["H", 0.8316, 0.6467, 0.2686], ["H", 0.8549, 0.0615, 0.273], ["H", 0.4236, 0.3491, 0.2006], ["H", 0.5694, 0.952, 0.8885], ["H", 0.8885, 0.0224, 0.8533], ["H", 0.5374, 0.0784, 0.883], ["H", 0.1711, 0.4188, 0.9235]]}, "definitions": "The barrier for holes is the channel's valence edge less the insulator's, and that for electrons is the insulator's conduction edge less the channel's. By our own rule, the glass's valence edge passes over one filled level for every 20 anions, which in oxides usually puts it 0.2 to 0.7 eV under the highest, and with nitrogen can put it further. Its conduction edge passes over up to as many empty levels that are spread over fewer than ten atoms.", "run_times": ["r²SCAN and HSE06 on the channel in our DFT code, 2 runs (3 to 12 atoms): 8 to 30 s each on 16 vCPUs (AMD EPYC, Intel Xeon).", "melt, quench and vibrations of the glass with PET-MAD, 6 runs (104 atoms): 2,151 to 2,569 s each on 4 vCPUs (AMD EPYC).", "r²SCAN relaxation of the glass in our DFT code, 6 runs (104 atoms): 253 to 961 s each on 16 vCPUs (AMD EPYC, Intel Xeon).", "levels of the glass in our DFT code, once with HSE06 and twice with dielectric-dependent PBE0, 6 runs (104 atoms): 271 to 392 s each on 16 vCPUs (AMD EPYC).", "melt and quench of the film with PET-MAD, 16 runs (125 atoms): 2,096 to 6,480 s each on 4 vCPUs (AMD EPYC).", "relaxation of the sheet on the film with PET-MAD and D3, 16 runs (161 atoms): 483 to 1,402 s each on 4 vCPUs (AMD EPYC).", "r²SCAN+rVV10 relaxation of the stack in our DFT code, 16 runs (161 atoms): 61 to 208 s each on 16 vCPUs (AMD EPYC, Intel Xeon)."]}